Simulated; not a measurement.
{"formula": "La6SiP2Se3", "space_group": "C2/m", "property": "surface energy and work function", "of": {"face": "(0 0 1)", "terminations": ["half a plane of P, with La at 0.76 Å, Se at 1.38 Å, La at 2.01 Å and P at 2.77 Å beneath it as cut", "half a plane of P, with La at 0.76 Å, Se at 1.41 Å, La at 2.05 Å and Si at 2.82 Å beneath it as cut"]}, "method": {"name": "r²SCAN+rVV10 on a slab", "program": "dft", "known_error": "In our r²SCAN tests, work functions were 0.2 eV too low on average and up to 0.7 (37 faces of 16 crystals), and five elements' mean surface energies within 21% of measurement; compounds' are untested."}, "notes": ["The surface stress is rough: in our test on one face of a metal, it went from 0.8 to 1.9 N/m with the mesh and the thickness.", "The cut leaves half of one plane on each side, and a face that ends in a whole plane can have very different values.", "The cut breaks 9.9 La–Se (3.10 to 3.11 Å) and 7.4 La–P (2.97 to 3.02 Å) bonds per nm², for the two new faces together.", "The slab's two sides differ, so its energy and stress are their means, and any pair of numbers is in the order of the terminations.", "The slab is bare and stoichiometric. A learned potential (PET-OMat) chose its cut and starting positions, from which r²SCAN+rVV10 relaxed it, with its middle held. A reconstruction may have been missed, and no other thickness was tried."], "structure": {"cell": {"a": 18.854, "b": 4.302, "c": 8.662, "beta": 103.8}, "sites": [["La", "4i", 0.1639, 0, 0.0916], ["La", "4i", 0.17, 0, 0.5745], ["La", "4i", 0.4969, 0, 0.7557], ["Si", "2a", 0, 0, 0], ["P", "4i", 0.3321, 0, 0.6646], ["Se", "2c", 0, 0, 0.5], ["Se", "4i", 0.333, 0, 0.168]], "relaxed_in": "r²SCAN+rVV10", "starting_structure": "a calculated one from the Alexandria database", "slab": {"atoms": 48, "thickness_A": 16.8, "surface_cell": {"a": 8.6, "b": 9.67, "gamma": 77.1}}}, "values": {"mean_surface_energy_J_per_m2": 1.36, "work_function_eV": [3.05, 2.92], "mean_tensile_surface_stress_averaged_over_directions_N_per_m": 0.2, "outer_atoms_move_out_from_slab_middle_A": [{"P": -0.22}, {"P": -0.29}]}, "ground_state": {"method": "r²SCAN+rVV10", "program": "dft", "energy_above_hull_meV_per_atom": 7, "magnetic_order": "none"}, "notes_on_the_results": {"notes": ["Another cut of this face gives 1.42 J/m², as the mean of its two sides.", "Another cut of this face gives 1.43 J/m²."]}, "run_times": {"this_property": ["The learned potential PET-OMat, first guess at the structure, which DFT may not use (12 atoms): 11 s on 4 vCPUs (AMD EPYC).", "The learned potential PET-OMat, screening and relaxations of candidate slabs, 3 runs (at most 112 atoms): from 30 s (1 face) to 3.1 min (17 faces) on 16 vCPUs, summing to 4.2 min.", "r²SCAN+rVV10 relaxation in a fixed cell, 5 runs (cell with vacuum): from 20 s (24 atoms, 45 k-points, 4 steps) to 2.6 min (48 atoms, 20 k-points, 6 steps) on 16 vCPUs, summing to 7.8 min.", "r²SCAN+rVV10 single point, 9 runs: from 26 s (24 atoms, 91 k-points, cell with vacuum) to 4.7 min (48 atoms, 42 k-points, cell with vacuum) on 16 vCPUs, summing to 17 min.", "Together these used 7.6 vCPU-hours.", "These runs were for 5 cuts of its faces together."]}}